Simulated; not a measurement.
{"material": "amorphous Ta₅₂Sc₂₆Hf₁₇Si₅ oxide", "nominal_atomic_percent": {"Hf": 5.43, "O": 68.05, "Sc": 8.31, "Si": 1.6, "Ta": 16.61}, "how_its_cells_were_made": "The learned potential PET-MAD-S 1.6 cooled 6 melts of about 98 atoms (starting temperature 3800 to 4500 K) at 85 to 98 K/ps, with its pressure corrected to DFT's, to 45% of their starting temperature, and then to 300 K in a few ps. VASP, in r²SCAN+rVV10 without spin, then relaxed each glass's atoms and volume at 0 K. Springs kept the hot anions from pairing. So fast a quench leaves more disorder than a real glass has, and the composition may really crystallise or unmix.", "cell": "Number 6 of 6. One cell's values scatter about the glass's.", "atoms_in_the_cell": {"Hf": 5, "O": 66, "Sc": 8, "Si": 2, "Ta": 16}, "structure": {"method": "A learned potential's quench, last relaxed in r²SCAN+rVV10 by our DFT code.", "cubic_cell_side_angstrom": 10.591, "positions_angstrom": {"Hf": [[0.32, 2.04, 9.68], [1.82, 0.48, 6.98], [2.74, 4.49, 3.46], [6.92, 5.03, 7.24], [9.62, 9.85, 0.99]], "O": [[0.86, 9.27, 1.94], [4.45, 8.61, 9.37], [3.12, 4.52, 5.61], [3.34, 7.67, 6.89], [7.22, 4.21, 9.13], [2.38, 8.49, 4.11], [0.96, 3.43, 3.23], [4.01, 2.93, 3.98], [8.97, 8.79, 6.19], [6.17, 9.74, 6.81], [8.62, 4.51, 2.96], [7.15, 9.61, 4.34], [3.93, 5.43, 0.03], [0.33, 4.02, 5.81], [5.16, 3.47, 10.0], [1.28, 3.83, 10.56], [7.23, 1.95, 0.23], [0.21, 0.76, 0.48], [9.31, 1.82, 2.3], [3.07, 4.16, 8.59], [1.45, 9.11, 6.33], [1.38, 5.99, 7.29], [6.79, 1.99, 2.9], [4.03, 1.56, 0.59], [0.02, 0.94, 7.89], [5.8, 3.16, 7.34], [10.44, 7.91, 8.25], [9.38, 7.57, 3.3], [8.55, 3.83, 6.8], [8.45, 0.82, 5.85], [5.62, 6.08, 8.46], [10.17, 5.7, 9.52], [9.33, 5.99, 5.35], [0.74, 1.4, 5.56], [7.32, 8.43, 8.62], [4.52, 10.29, 3.29], [3.6, 9.46, 0.88], [3.26, 3.63, 1.74], [8.17, 1.58, 8.2], [9.38, 2.63, 4.54], [3.06, 2.23, 6.71], [5.68, 4.75, 5.43], [9.47, 3.41, 0.18], [2.63, 7.4, 1.81], [4.18, 5.87, 3.35], [6.95, 6.84, 3.44], [5.53, 7.03, 0.77], [9.94, 10.46, 3.77], [5.55, 1.42, 5.29], [6.76, 6.96, 6.03], [2.33, 1.77, 9.4], [9.08, 9.61, 9.66], [7.7, 6.42, 10.47], [3.57, 10.21, 5.9], [10.39, 5.53, 1.53], [1.09, 5.82, 3.8], [6.81, 4.57, 1.3], [5.37, 0.88, 8.87], [8.36, 6.31, 7.9], [2.32, 0.8, 2.8], [0.34, 3.43, 8.02], [9.59, 7.79, 0.74], [7.99, 10.2, 2.03], [4.69, 8.19, 4.96], [2.2, 7.19, 9.69], [2.19, 9.8, 8.63]], "Sc": [[8.16, 10.08, 7.63], [9.96, 5.34, 7.41], [0.52, 1.48, 3.5], [4.41, 1.62, 2.52], [0.62, 7.24, 2.32], [5.54, 8.05, 7.82], [8.25, 6.34, 1.83], [3.77, 0.06, 9.78]], "Si": [[10.48, 4.7, 0.14], [2.96, 8.67, 5.63]], "Ta": [[6.6, 2.26, 9.04], [3.29, 3.3, 10.45], [4.59, 3.0, 5.85], [3.77, 7.46, 0.26], [2.67, 9.54, 2.53], [5.47, 10.14, 5.09], [1.7, 7.96, 8.09], [7.91, 2.96, 1.68], [8.87, 7.57, 9.42], [5.93, 5.34, 10.3], [9.62, 2.21, 6.48], [10.2, 4.54, 4.08], [8.4, 7.62, 4.96], [5.48, 6.47, 4.49], [8.28, 0.6, 3.66], [1.99, 4.22, 7.15]]}}, "density": {"method": "The volume that VASP's r²SCAN+rVV10 gave after the learned potential's quench.", "known_error": "It was 4% from the measured density (root mean square) in 45 oxide glasses and dense films.", "g_per_cm3": 7.35}, "thermal_conductivity": {"method": "Calculated by the harmonic theory of Allen and Feldman, in r²SCAN+rVV10 without spin, by our plane-wave PAW DFT code. That relaxed the cell's atoms again at its volume, to 0.003 eV/Å, and found its force constants by perturbation theory, at 500 eV and Γ. They were interpolated to 4×4×4 wavevectors, with the long-ranged forces of the Born charges. A mode's diffusivity sums its couplings to the others by the heat flux, and we gave that sum's delta function a Gaussian's standard deviation of 1.2 meV, which is four spacings of the lower half of the modes. The modes have Bose–Einstein statistics, and the structure is frozen at every temperature. Anharmonicity, the long free paths of sound waves, any electrons' heat and a film's interfaces are left out.", "known_error": "It usually reads low, and it failed its check on films. For about 55 bulk oxide glasses at room temperature, it gave a median 0.8 of the measured value, and 0.65 to 1.1 for eight in ten. About a quarter of those were measured as diffusivities, which we multiplied by our own heat capacities. For 19 oxide and nitride films the median was 0.8 too, but that range was 0.5 to 1.6, and it predicted the changes between one laboratory's films no better than assuming none. In–Zn and In–Ga–Zn oxides read 0.45 to 0.75, and no oxide of Hf or Zr could be checked. Other temperatures are nearly unchecked, and the cold values can be much lower still, as Si₃N₄'s was at 100 K.", "at_300_k_w_per_m_k": 0.845, "along_x_y_and_z_at_300_k_w_per_m_k": [0.795, 0.853, 0.887], "by_temperature_w_per_m_k": {"100 K": 0.392, "150 K": 0.558, "200 K": 0.684, "250 K": 0.777, "300 K": 0.845, "400 K": 0.933, "500 K": 0.983, "600 K": 1.01}}, "dielectric_response": {"method": "Perturbation theory in r²SCAN+rVV10 by our DFT code, on a shifted 2×2×2 mesh, with the ions' part from the harmonic modes at Γ. One soft mode can dominate that part in a cell.", "known_error": "These weren't themselves checked against measurements. In 356 oxide cells both constants were a median 2% above those of a method in VASP, whose static constant erred by about 25% against measured oxides. That one was 1.6 to 1.8 times too high for five of nine films with much La or Zr, and only 0.4 to 0.6 of the four highest measured constants, those of Nb₂O₅, SrTa₂O₆, LaLuO₃ and a bismuth borate.", "electronic_dielectric_constant": 4.47, "static_dielectric_constant": 22.2, "mean_born_charges_e": {"Hf": 5.15, "O": -2.47, "Sc": 4.0, "Si": 3.58, "Ta": 6.13}}, "run_times": ["r²SCAN+rVV10 relaxation, perturbation theory with a field and Allen–Feldman sums in our DFT code (97 atoms): 481 s on 16 vCPUs (AMD EPYC)."]}